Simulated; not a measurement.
{"formula": "Zn2SiO4", "space_group": "I-42d", "property": "infrared spectrum", "method": {"name": "r²SCAN, from the harmonic vibrations at Γ and the Born charges", "program": "dft", "known_error": "In our tests of r²SCAN on 200 measured infrared and Raman lines of 41 crystals, half of the frequencies were within 1.6% and nine in ten within 7%, soft ones worst, but no intensity was compared with a measurement."}, "notes": ["By symmetry, the optical modes are 4A1 + 5B1, seen in Raman spectra alone; 5B2 + 10E, seen in both Raman and infrared spectra; and 5A2, seen in neither.", "The lines are at their harmonic, transverse frequencies. Stability away from Γ wasn't calculated. Only some are described one by one, mostly the strongest. Intensities are areas, averaged over directions and for a mole of the formula as it's written. A relative one has the largest as 100. Brackets give the direction of the field that is absorbed. Only the main shares of the kinetic energy are given. A line with no motion named may still stretch bonds.", "The remaining notes are on the crystal's structure and ground state.", "The measured crystal that matches it was made under high pressure, and may be only metastable at normal pressure.", "A real form can lie above another if it is made at high pressure or temperature. DFT can also misrank two forms, as r²SCAN puts rutile above anatase, and hcp Co above bcc.", "The gap in r²SCAN is typically 20 to 30% too narrow, by our tests."], "caution": "The crystal's structure or ground state is in some doubt; see the notes after the results.", "values": {"infrared_active_lines": 15, "strongest_line_cm-1": 894, "its_intensity_km_per_mol": 1379, "total_intensity_km_per_mol": 4128, "highest_polar_longitudinal_frequency_cm-1": 991, "lines": [{"frequency_cm-1": 104, "symmetry": "E (⊥ c)", "relative_intensity": 4, "raman_active": true, "kinetic_energy": "Zn 65%, O 28%"}, {"frequency_cm-1": 183, "symmetry": "E (⊥ c)", "relative_intensity": 12, "raman_active": true, "kinetic_energy": "O 54%, Zn 46%"}, {"frequency_cm-1": 256, "symmetry": "B2 (∥ c)", "relative_intensity": 22, "raman_active": true, "kinetic_energy": "O 56%, Zn 44%"}, {"frequency_cm-1": 369, "symmetry": "E (⊥ c)", "relative_intensity": 16, "raman_active": true, "kinetic_energy": "O 49%, Zn 28%, Si 23%", "motion": "stretches Zn–O"}, {"frequency_cm-1": 541, "symmetry": "B2 (∥ c)", "relative_intensity": 10, "raman_active": true, "kinetic_energy": "O 85%", "motion": "bends SiO₄ groups"}, {"frequency_cm-1": 548, "symmetry": "E (⊥ c)", "relative_intensity": 53, "raman_active": true, "kinetic_energy": "O 80%, Si 16%", "motion": "bends SiO₄ groups"}, {"frequency_cm-1": 607, "symmetry": "E (⊥ c)", "relative_intensity": 5, "raman_active": true, "kinetic_energy": "O 88%", "motion": "bends SiO₄ groups"}, {"frequency_cm-1": 876, "symmetry": "B2 (∥ c)", "relative_intensity": 60, "raman_active": true, "kinetic_energy": "O 56%, Si 44%", "motion": "stretches Si–O antisymmetrically"}, {"frequency_cm-1": 894, "symmetry": "E (⊥ c)", "relative_intensity": 100, "raman_active": true, "kinetic_energy": "O 58%, Si 42%", "motion": "stretches Si–O antisymmetrically"}, {"frequency_cm-1": 926, "symmetry": "E (⊥ c)", "relative_intensity": 8, "raman_active": true, "kinetic_energy": "O 58%, Si 42%", "motion": "stretches Si–O antisymmetrically"}], "all_absorbing_lines_cm-1": [104, 120, 163, 183, 256, 260, 369, 413, 417, 541, 548, 607, 876, 894, 926], "their_relative_intensities": [4, 3, 2, 12, 22, 0, 16, 1, 2, 10, 53, 5, 60, 100, 8]}, "structure": {"cell": {"a": 7.013, "c": 6.442}, "sites": [["Zn", "8d", 0.3438, 0.25, 0.125], ["Si", "4a", 0, 0, 0], ["O", "16e", 0.0151, 0.693, 0.3921]], "relaxed_in": "r²SCAN", "starting_structure": "a measured one from the Crystallography Open Database"}, "ground_state": {"method": "r²SCAN", "program": "dft", "energy_above_hull_meV_per_atom": 15, "magnetic_order": "none"}, "notes_on_the_results": {"notes": ["The Born charges, as means over directions and each element's atoms, are 2.16 for Zn, 3.12 for Si and −1.86 for O.", "The remaining notes are on the crystal's structure and ground state.", "The crystal lies 15 meV per atom above another structure of this formula, a measured one (COD 9007627) in space group R-3."]}, "run_times": {"this_property": ["r²SCAN DFPT Γ-point phonons, permittivity and Born charges with their ground state (14 atoms, 4×4×4 k-mesh, 4×4×4 k-mesh for the field's response in a reduced basis): 22 min on 4 vCPUs (AMD EPYC 7R43)."]}}